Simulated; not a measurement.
{"formula": "Ti2V2Rh", "space_group": "I4/mmm", "property": "magnetic moments under pressure", "method": {"name": "r²SCAN, from cells of slightly less and more volume with the shape and atoms relaxed, at 0 K", "program": "dft", "known_error": "In our tests of r²SCAN on three strongly magnetic metals, the net moment's fall with pressure was within 12% of the measured one in two of them, but three times too small in YFe₂, and in 29 crystals whose d ln m/d ln V was 1 or more, another meta-GGA found no magnetic order in half, and typically differed by a factor of two in the rest."}, "caution": "The crystal's structure or ground state is in some doubt; see the notes after the results.", "structure": {"cell": {"a": 3.074, "c": 15.405}, "sites": [["Ti", "4e", 0, 0, 0.3978], ["V", "4e", 0, 0, 0.206], ["Rh", "2a", 0, 0, 0]], "relaxed_in": "r²SCAN", "starting_structure": "a calculated one from the Alexandria database"}, "values": {"log_moment_slope_with_log_volume": 10.3, "hydrostatic_bulk_modulus_GPa": 145}, "ground_state": {"method": "r²SCAN", "program": "dft", "energy_above_hull_meV_per_atom": 0, "magnetic_order": "antiferromagnetic"}, "notes_on_the_results": {"notes": ["With 2% less and more volume (steps of 0.02 in ln V), and the shape and atoms relaxed, in the same magnetic order, the pressure changes by +2.98 and −2.82 GPa, which is a bulk modulus of 145 GPa. Each 1% of volume changes a by 0.34% and c by 0.32%.", "The integral of the spin density's size, which is 0.47 μB per atom, changes by −22.84% when squeezed and by +18.54% when stretched, so d ln m/d ln V is 10.34.", "The remaining notes are on the crystal's structure and ground state.", "DFT often gives a metal weak moments that the real one lacks, so this one's may not be real.", "In its magnetic order, a distortion strains the crystal by up to 0.7%, which is averaged out in the structure that is given."]}, "run_times": {"this_property": ["r²SCAN relaxation in a fixed cell, 10 runs (10 atoms, 576 k-points, spin-polarised): from 46 s to 80 s (both of those: 3 steps) on 16 vCPUs (Intel Xeon), summing to 10 min."]}}